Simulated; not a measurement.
{"formula": "Ta3NbGa2B2", "space_group": "P3m1", "property": "Bader charges", "method": {"name": "r²SCAN, with Bader's analysis of the density", "program": "our DFT code", "known_error": "In our tests on over 100 crystals, our DFT code's and VASP's mean charges of an element differed by 0.01 e in the median, and by about 0.3 e at most, in perchlorates, where our DFT code's match a calculation with all the electrons."}, "notes": ["Sites are numbered by element in the order of the structure's list, and are given only where an element's atoms differ by 0.05 e or more.", "A Bader charge is not an oxidation state: in a salt it's usually smaller, and in an alloy it also counts how the atoms share the space.", "Our own script averages the atoms' charges, and gives any maximum of the density on a bond between two like atoms of a non-metal or metalloid to those atoms.", "Electrons between the atoms, as in an electride, count as an atom's unless the density has a maximum there.", "The values leave out spin–orbit coupling."], "structure": {"cell": {"a": 3.189, "c": 13.546}, "sites": [["Ta", "1a", 0, 0, 0], ["Ta", "1a", 0, 0, 0.3144], ["Ta", "1b", "1/3", "2/3", 0.4985], ["Nb", "1b", "1/3", "2/3", 0.8145], ["Ga", "1a", 0, 0, 0.6565], ["Ga", "1b", "1/3", "2/3", 0.1572], ["B", "1c", "2/3", "1/3", 0.4065], ["B", "1c", "2/3", "1/3", 0.9075]], "relaxed_in": "r²SCAN", "starting_structure": "a calculated one from the Open Quantum Materials Database"}, "values": {"mean_charges_e": {"Ta": 1.25, "Nb": 1.17, "Ga": -0.71, "B": -1.76}, "charges_of_unlike_sites_e": {"B1": -1.8, "B2": -1.71}, "mean_basin_volumes_Å3": {"Ta": 14.3, "Nb": 14.1, "Ga": 19.4, "B": 11.8}}, "ground_state": {"method": "r²SCAN", "program": "our DFT code", "energy_above_hull_meV_per_atom": 102, "magnetic_order": "none"}, "run_times": {"this_property": ["Our DFT code, r²SCAN single point with Bader charges (8 atoms, 972 k-points): 40 s on 4 vCPUs (AMD EPYC)."]}}